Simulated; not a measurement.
{"formula": "K3NaW2O8", "space_group": "C2/c", "property": "dielectric response", "method": {"name": "r²SCAN perturbation theory, at 0 K", "program": "dft", "known_error": "In our tests against measurements, in r²SCAN, electronic permittivities under 5, in transition metals' compounds, were typically 10% off (4 crystals), and static ones under 20 were 4% off (85, mostly measured at room temperature)."}, "notes": ["The indices and the reflectance, at normal incidence, hold well below the gap and above the vibrations, and the polarisability is by Clausius and Mossotti's relation. A single permittivity is a mean over directions, and the single index and the reflectance follow from the mean electronic permittivity. The principal indices are listed lowest first, and the birefringence is their spread.", "Tensors have x along a and y in the plane of a and b, and a Born tensor is that of the atom at its site's listed position, with a row for each direction of the field. An element's sites are numbered in the structure's order.", "The listed frequencies are harmonic, at Γ and transverse, with each degenerate set given once. Stability away from Γ wasn't calculated.", "The values leave out spin–orbit coupling.", "The remaining notes are on the crystal's structure and ground state.", "In a wide-gap oxide of Ti, V, Nb, Ta, Mo or W, the gap in r²SCAN is typically 0 to 15% below the measured edge of absorption, by our tests."], "values": {"static_permittivity": 7.16, "electronic_permittivity": 2.59, "ionic_permittivity": 4.57, "refractive_index": 1.61, "principal_refractive_indices": [1.599, 1.605, 1.624], "birefringence": 0.025, "reflectance_below_the_gap": 0.055, "electronic_polarisability_Å3_per_formula_unit": 19.8, "static_permittivity_tensor": [[8.41, 0, 0.81], [0, 6.97, 0], [0.81, 0, 6.1]], "electronic_permittivity_tensor": [[2.56, 0, -0.01], [0, 2.58, 0], [-0.01, 0, 2.64]], "born_charges_e": [{"site": "K1", "mean": 1.21, "tensor": [[1.27, 0, -0.06], [0, 1.36, 0], [-0.04, 0, 0.99]]}, {"site": "K2", "mean": 1.19, "tensor": [[1.11, 0.02, 0], [0, 1.1, -0.03], [0, -0.11, 1.38]]}, {"site": "Na", "mean": 1.34, "tensor": [[1.35, -0.01, 0.03], [0.02, 1.36, -0.11], [-0.05, 0.11, 1.33]]}, {"site": "W", "mean": 3.25, "tensor": [[3.12, -0.08, -0.01], [-0.09, 3.22, 0.06], [0.03, -0.04, 3.42]]}, {"site": "O1", "mean": -1.43, "tensor": [[-1.34, -0.72, -0.12], [-0.71, -2.1, -0.14], [-0.14, -0.12, -0.84]]}, {"site": "O2", "mean": -1.42, "tensor": [[-1.25, -0.54, -0.39], [-0.53, -1.66, -0.59], [-0.37, -0.63, -1.36]]}, {"site": "O3", "mean": -1.43, "tensor": [[-0.78, 0.02, -0.13], [0.02, -0.98, 0.59], [-0.14, 0.49, -2.52]]}, {"site": "O4", "mean": -1.44, "tensor": [[-2.16, 0.19, 0.66], [0.2, -0.93, -0.06], [0.66, -0.01, -1.24]]}], "infrared_active_frequencies_cm-1": [29, 36, 59, 65, 75, 75, 79, 101, 102, 105, 106, 107, 111, 117, 137, 148, 174, 174, 180, 185, 200, 201, 204, 209, 288, 299, 310, 319, 323, 327, 332, 333, 345, 363, 837, 837, 839, 842, 861, 871, 948, 950], "permittivity_that_each_adds": [0.07, 0.26, 0.11, 0.13, 0.1, 0.24, 0.75, 0.03, 0.3, 0.5, 0.28, 0.04, 0.07, 0.01, 0.17, 0.22, 0.03, 0.0, 0.15, 0.09, 0.15, 0.03, 0.11, 0.02, 0.08, 0.1, 0.01, 0.04, 0.0, 0.06, 0.02, 0.02, 0.05, 0.0, 0.1, 0.02, 0.04, 0.09, 0.1, 0.0, 0.0, 0.0], "other_optical_frequencies_cm-1": [35, 38, 43, 53, 57, 58, 63, 70, 81, 85, 94, 103, 105, 108, 112, 114, 120, 140, 158, 172, 182, 281, 292, 309, 327, 327, 331, 343, 343, 346, 352, 829, 830, 832, 834, 868, 918, 948, 951], "highest_polar_longitudinal_frequency_cm-1": 951}, "structure": {"cell": {"a": 10.406, "b": 6.04, "c": 15.212, "beta": 90.62}, "sites": [["K", "4e", 0, 0.066, 0.25], ["K", "8f", 0.173, 0.4726, 0.9155], ["Na", "4a", 0, 0, 0], ["W", "8f", 0.1613, 0.4751, 0.6391], ["O", "8f", 0.0721, 0.2257, 0.6243], ["O", "8f", 0.0795, 0.3111, 0.0801], ["O", "8f", 0.1759, 0.4401, 0.2505], ["O", "8f", 0.1858, 0.0529, 0.4116]], "relaxed_in": "r²SCAN", "starting_structure": "a measured one from the Crystallography Open Database"}, "ground_state": {"method": "r²SCAN", "program": "dft", "energy_above_hull_meV_per_atom": 4, "magnetic_order": "none"}, "notes_on_the_results": {"notes": ["Of the 4.57 that the ions add to the mean permittivity, 0.75 comes from the vibration at 79 cm⁻¹ (kinetic energy 49% O and 45% K) and 0.50 from that at 105 cm⁻¹ (81% K). The lowest vibration that adds 0.1 or more is at 36 cm⁻¹ (58% W, 20% O and 17% K), and adds 0.26. The polar vibrations' mean frequency, weighted by what each adds and taken over inverse squares, is 87 cm⁻¹. That leaves out those under 36 cm⁻¹, which together add only 0.07.", "The lowest optical vibration's kinetic energy is 58% W, 22% O and 16% K, and the highest one's 99% O.", "The structure's symmetry forbids piezoelectricity."]}, "run_times": {"this_property": ["r²SCAN DFPT Γ-point phonons, permittivity and Born charges with their ground state (28 atoms, 24 k-points, further k-points of its own for the field's response): 7.2 min on 4 vCPUs (Intel Xeon Platinum 8375C)."]}}